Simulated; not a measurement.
{"formula": "Sc4NiPd", "space_group": "F-43m", "property": "relaxed structure and formation energy", "method": {"name": "r²SCAN", "program": "dft", "known_error": "On alloys and other crystals with few anions or none in our tests, it missed measured formation enthalpies by 0.05 eV per atom and volumes by 1.5% on average. Its competing phases and elements may have used any of our builds. Put on one zero, their energies agreed within 0.13 meV per atom in nine of ten, but about one magnetic run in fifty ended in another state."}, "notes": ["A learned potential took the relaxation's first steps, and DFT finished it. No distortion of lower symmetry was looked for, except any that an order of spins or orbitals brings, so the crystal may be unstable against one.", "The hull is built from a list of measured and predicted phases of these elements, in the same method. Most of those were relaxed by a learned potential and then loosely by DFT, which in a few left the potential's cell as it was.", "In our tests the cohesive energies of 22 transition metals missed by 0.4 eV per atom on average, and a compound carries its elements' errors in proportion.", "The states at the Fermi level are averaged over about 0.1 eV.", "A label such as Sc1 counts that element's sites, in the structure's order.", "The formation energy is relative to hcp Sc (ferromagnetic in r²SCAN, unlike the real metal; the moments lower that metal by about 40 meV per Sc atom), ferromagnetic fcc Ni and fcc Pd (ferromagnetic in r²SCAN, unlike the real metal; the moments lower that metal by about 10 meV per Pd atom).", "Our list of phases has no other structure of this formula, so none was compared."], "values": {"formation_energy_eV_per_atom": -0.502, "energy_above_hull_meV_per_atom": 0, "cohesive_energy_eV_per_atom": 4.65, "band_gap_eV": 0.0, "states_at_fermi_level_per_eV_per_atom": 1.26, "unenhanced_sommerfeld_coefficient_mJ_per_K2_per_mol_of_atoms": 2.98, "density_g_per_cm3": 4.96, "volume_Å3_per_atom": 19.26, "magnetic_order": "none", "dimensions_of_bonding": 3, "is_polar": false, "nearest_neighbours_Å": {"Sc–Ni": 2.6, "Sc–Pd": 2.87}, "neighbours": {"Sc1": "3 Ni at 2.60 Å, 3 Pd at 2.94 Å and 6 Sc (3 at 3.15 and 3 at 3.23 Å) [distorted icosahedron]", "Sc2": "2 Pd at 2.87 Å, 2 Ni at 3.15 Å and 10 Sc (2 at 3.15, 4 at 3.23 and 4 at 3.26 Å)", "Sc3": "2 Ni at 2.60 Å (158° apart), 2 Pd at 3.15 Å and 10 Sc (2 at 3.23 and 8 at 3.26 Å)", "Ni": "9 Sc (6 at 2.60 and 3 at 3.15 Å)", "Pd": "9 Sc (3 at 2.87, 3 at 2.94 and 3 at 3.15 Å) and 3 Pd at 2.96 Å [icosahedron]"}, "shortest_distances_of_other_pairs_Å": {"Ni–Ni": 3.58}, "lowest_mixture_of_other_formulas": [{"formula": "Sc2Ni", "space_group": "Pnma", "share_of_atoms": 0.5, "formation_energy_eV_per_atom": -0.337, "structure_is_by_analogy": true}, {"formula": "Sc2Pd", "space_group": "Fd-3m", "share_of_atoms": 0.5, "formation_energy_eV_per_atom": -0.662, "structure_is_from": "the Materials Project"}], "energy_above_that_mixture_meV_per_atom": -2}, "structure": {"cell": {"a": 12.274}, "sites": [["Sc", "16e", 0.109, 0.109, 0.109], ["Sc", "24f", 0.314, 0, 0], ["Sc", "24g", 0.5622, 0.25, 0.25], ["Ni", "16e", 0.8969, 0.8969, 0.8969], ["Pd", "16e", 0.3353, 0.3353, 0.3353]], "relaxed_in": "r²SCAN", "before_relaxation": {"source": "a guess, made by putting other elements into another crystal's structure, and relaxing or resizing it with learned potentials", "space_group": "F-43m", "cell": {"a": 12.301}, "sites": [["Sc", "16e", 0.1119, 0.1119, 0.1119], ["Sc", "24f", 0.3126, 0, 0], ["Sc", "24g", 0.5628, 0.25, 0.25], ["Ni", "16e", 0.9004, 0.9004, 0.9004], ["Pd", "16e", 0.3358, 0.3358, 0.3358]]}}, "notes_on_the_results": {"notes": ["The relaxed crystal is itself among the listed phases, one built by analogy with a form of Sc₄PdAg.", "No lower state came from starting with parallel or opposed spins."]}, "run_times": {"relaxation_and_ground_state": ["The learned potential PET-OMat, first guess at the structure, which DFT may not use (24 atoms): 9 s on 4 vCPUs (AMD EPYC).", "r²SCAN single point, 15 runs (24 atoms): from 53 s to 4.7 min (both of those: 4×4×4 k-mesh, spin-polarised, light settings) on 4 vCPUs (Intel Xeon), summing to 34 min.", "r²SCAN single point, 7 runs (spin-polarised, light settings): from 28 s (24 atoms, 4×4×4 k-mesh) to 1.7 min (48 atoms, 32 k-points) on 16 vCPUs, summing to 6.9 min.", "r²SCAN relaxation (24 atoms, 5×5×5 k-mesh, 6 steps): 14 s on 16 vCPUs (AMD EPYC).", "r²SCAN single point with band energies (24 atoms, 5×5×5 k-mesh, bands at 29 k-points): 15 s on 16 vCPUs (AMD EPYC).", "Together these used 4.2 vCPU-hours."]}}